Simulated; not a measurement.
{"formula": "SiC", "crystal": "4H-SiC", "space_group": "P6_3mc", "property": "how much a point defect lowers the lattice thermal conductivity", "of": {"defect": "Fe on C's site", "site": "2a (0, 0, 0.1874)", "charge": 1, "unpaired_electrons": 1, "guest's_distance_from_that_site_in_r²SCAN_Å": 1.11, "masses_amu": {"Fe": 55.8, "C": 12.0}, "1e20_per_cm3_as_percent_of_the_atoms": 0.1}, "series": ["Defects on C's site in 4H-SiC, at a charge of +1, as scatterers of heat", "Fe on C's site in 4H-SiC, at each charge, as a scatterer of heat", "Fe on C's site in different crystals, at a charge of +1, as a scatterer of heat"], "method": {"programs": "VASP 6.6.1 for the forces, phono3py 4.13 for three-phonon scattering and the Boltzmann equation, FourPhonon 1.3 for four-phonon scattering, and our own scripts for the sum over the three lowest branches, isotope scattering (by Tamura's formula), relaxations, force constants and T-matrix", "steps": ["The defect's spin and starting structure were taken from a separate search of ours in VASP, among several structures. By that search's energies in r²SCAN, set against HSE06's band edges, this is its stable charge for Fermi levels from 1.06 to 1.73 eV above the valence-band top, in a gap of 3.14 eV.", "It was relaxed in r²SCAN in supercells of 72 and 256 sites, and from r²SCAN's structure in HSE06 and in PBEsol in 72, each at that method's own lattice constants, in a uniform background charge, with its spin held. Since one k-point can distort a defect in the small supercell, r²SCAN relaxed it there with 3 symmetric ones, and the force that one alone then leaves was taken out of the other two methods' relaxations. Its distances and stretching constants are given for the large supercell in r²SCAN, and for the small one in the other two. ", "In each of those, force constants were calculated for the guest and its first neighbours, and for any far-moved or spin-bearing atoms and their neighbours, by moves of ±0.02 Å, with symmetry used for equivalent atoms. In r²SCAN's small supercell that was done for the nearest 21 atoms, out to about the second neighbours, and every method takes the outer ones' part from there. HSE06 and PBEsol take the change from the small supercell to the large one from r²SCAN. Further out, to about 8 Å, the change in the force constants comes from the defect's strain and the pure crystal's third-order constants.", "Each phonon's rate of scattering is the T-matrix's, which holds to all orders for one defect in an endless crystal (after Mingo and others, 2010). It's averaged over the defect's orientations, multiplied by the concentration, and added to the phonon's other rates. A rate that is given for a frequency is a weighted mean over the phonons within about 12% of it, each scaled to it as the fourth power (or within about 20% and as the square, for the pure crystal's). So near a sharp resonance it can be far from the rate at that very frequency. Mass and bonds interfere, so their separate parts don't add up to the whole. A resonance here is a frequency at which one scattering channel's phase shift rises through an odd multiple of π/2, where that channel scatters as strongly as it can. It may be sharp or very broad, and is counted only if the shift goes on by at least 0.1π before it falls back. The shifts are found with the crystal's spectrum smoothed over about 0.2% of its highest frequency, so a resonance that needs a sharper feature of that spectrum, such as a flat band's edge, isn't counted. In 200 tests on coarser grids of frequencies and wavevectors, 96% gave the same result within 3%. In the others the lowest resonance moved by up to 60%, or was found on only one grid.", "The pure crystal was relaxed in each method, at 0 K and with no thermal expansion. HSE06's was relaxed in r²SCAN with the hybrid's change in the forces and stress added, as found in a supercell of 72 atoms.", "Its harmonic force constants come from moving each atom by ±0.02 Å, in r²SCAN in a supercell of 256 atoms. HSE06's and PBEsol's are those, plus the method's own difference from r²SCAN in 72 atoms. Each supercell has one k-point, away from Γ, and a cutoff of 420 eV. The dipoles' long-range part has VASP's Born charges in PBEsol, and the electronic permittivity in r²SCAN from our DFT code. It's multiplied by 1.02 in HSE06 and 0.92 in PBEsol, as fitted to their distant force constants.", "Its third- and fourth-order constants were fitted to the forces in small, randomly shaken supercells, in r²SCAN and in PBEsol. HSE06 has no fit of its own. It takes r²SCAN's, with the third order multiplied by 1.03, the ratio of the two methods' cubic forces in one shaken supercell.", "The conductivity is the lattice's alone, with three-phonon, four-phonon and natural isotope scattering, and is a mean over directions unless one is named. Relaxation times were summed over a mesh of 3,703 wavevectors, except in the three lowest branches, which our own script summed over 6,000 distinct ones that crowd towards Γ. There the three- and four-phonon rates are interpolated, with the three-phonon ones near Γ calculated on meshes two and four times as fine. For longer waves than were calculated, both are taken to fall as the square of the frequency. What the full solution of the Boltzmann equation adds to the relaxation times' result was taken from a mesh of 1,125 wavevectors, and the tunnelling between branches was added."], "known_error": "This method missed our pass mark against measurements at 300 K. For 11 impurities that give few free carriers, r²SCAN's added thermal resistivity is typically off by a factor of 1.6, either way, where the mark was 1.5. The worst three are off by 2.5 to 3, and the conductivity itself typically by 22%. Of 21 pairs of their samples that differ clearly, 15 are in the right order. A twelfth impurity gave no result. It's much worse for dopants that give free carriers. For five in Si, 3C-SiC and GaN, the measured added resistivity is typically four times r²SCAN's, and can be far more, probably because the carriers' own scattering is left out. So these values aren't those of a crystal with that many free carriers. The change in the force constants is cut off beyond the nearest atoms, in every method alike. Against r²SCAN's own forces for a frozen sound wave, on ten dopants, that put the bonds' part of the scattering off by about 10% in the middle of the acoustic band, and by a typical factor of 1.5 (2.7 at worst) at the lowest frequencies tested, either way. Against published calculations of 12 defects, r²SCAN's added resistivity is within 40% for nine. For three shallow dopants it's about two to four times smaller than theirs, which we haven't explained."}, "results": {"r²SCAN": {"mean_conductivity_at_300_K_without_free_carriers_W_per_m_K": {"pure": 412, "1e17 per cm³": 409, "1e18 per cm³": 383, "1e19 per cm³": 281, "1e20 per cm³": 136, "1e21 per cm³": 48.0}, "defects_per_cm3_that_lower_it_by": {"a tenth": 1.5e+18, "half": 3.1e+19}, "with_1e20_defects_per_cm3": {"fall_at_300_K_percent": 67, "added_thermal_resistivity_at_300_K_m_K_per_kW": 4.9, "conductivity_at_300_K_with_part_of_the_scattering_W_per_m_K": {"the change of mass alone": 223, "the change of the bonds alone": 169}, "other_conductivities_W_per_m_K": {"across c, at 300 K": {"pure": 438, "with_defects": 137}, "along c, at 300 K": {"pure": 360, "with_defects": 134}, "at 200 K": {"pure": 898, "with_defects": 221}, "at 400 K": {"pure": 260, "with_defects": 103}, "at 600 K": {"pure": 150, "with_defects": 72.8}, "with boundaries that limit free paths to 20 nm, at 300 K": {"pure": 32.1, "with_defects": 22.0}, "with boundaries that limit free paths to 100 nm, at 300 K": {"pure": 93.8, "with_defects": 40.9}, "with boundaries that limit free paths to 1000 nm, at 300 K": {"pure": 233, "with_defects": 64.2}}, "below_which_half_of_the_heat_is_carried_by_relaxation_times_at_300_K": {"frequency_THz": {"pure": 5.1}, "free_path_nm": {"pure": 700}}, "mean_scattering_rates_of_phonons_at_300_K_per_ns": {"2 THz": {"by_the_defects": 0.83, "by_their_mass_alone": 0.19, "by_their_bonds_alone": 0.48, "in_the_pure_crystal": 1.9}, "3 THz": {"by_the_defects": 9.0, "by_their_mass_alone": 1.1, "by_their_bonds_alone": 3.0, "in_the_pure_crystal": 6.6}, "4 THz": {"by_the_defects": 250, "by_their_mass_alone": 4.7, "by_their_bonds_alone": 14, "in_the_pure_crystal": 6.6}, "6 THz": {"by_the_defects": 200, "by_their_mass_alone": 61, "by_their_bonds_alone": 230, "in_the_pure_crystal": 22}, "8 THz": {"by_the_defects": 170, "by_their_mass_alone": 120, "by_their_bonds_alone": 160, "in_the_pure_crystal": 30}, "12 THz": {"by_the_defects": 150, "by_their_mass_alone": 50, "by_their_bonds_alone": 150, "in_the_pure_crystal": 100}}}, "lowest_resonance": {"frequency_THz": 4.0}, "the_guest's_neighbours": [{"to": "2 Si", "distance_Å": 2.1, "stretching_constant_eV_per_Å2": 15.3}, {"to": "1 Si", "distance_Å": 2.12, "stretching_constant_eV_per_Å2": 13.0}, {"to": "1 C", "distance_Å": 2.22, "stretching_constant_eV_per_Å2": 3.5}, {"to": "1 C", "distance_Å": 2.23, "stretching_constant_eV_per_Å2": 3.1}, {"to": "1 C", "distance_Å": 2.34, "stretching_constant_eV_per_Å2": 1.5}, {"to": "1 Si", "distance_Å": 2.81, "stretching_constant_eV_per_Å2": -2.0}], "C's_neighbours_in_the_pure_crystal": [{"to": "4 Si", "distance_Å": 1.89, "stretching_constant_eV_per_Å2": 10.1}], "principal_stiffnesses_against_moving_that_atom_alone_eV_per_Å2": {"Fe": [9.8, 21.1, 29.0], "C in the pure crystal": [25.3, 25.3, 25.5]}}, "HSE06": {"mean_conductivity_at_300_K_without_free_carriers_W_per_m_K": {"pure": 454, "1e17 per cm³": 449, "1e18 per cm³": 418, "1e19 per cm³": 301, "1e20 per cm³": 144, "1e21 per cm³": 51.3}, "defects_per_cm3_that_lower_it_by": {"a tenth": 1.4e+18, "half": 2.8e+19}, "with_1e20_defects_per_cm3": {"fall_at_300_K_percent": 68, "added_thermal_resistivity_at_300_K_m_K_per_kW": 4.7, "conductivity_at_300_K_with_part_of_the_scattering_W_per_m_K": {"the change of mass alone": 238, "the change of the bonds alone": 183}, "other_conductivities_W_per_m_K": {"across c, at 300 K": {"pure": 482, "with_defects": 146}, "along c, at 300 K": {"pure": 396, "with_defects": 142}, "at 200 K": {"pure": 973, "with_defects": 233}, "at 400 K": {"pure": 287, "with_defects": 109}, "at 600 K": {"pure": 165, "with_defects": 77.4}, "with boundaries that limit free paths to 20 nm, at 300 K": {"pure": 33.0, "with_defects": 22.6}, "with boundaries that limit free paths to 100 nm, at 300 K": {"pure": 98.2, "with_defects": 42.1}, "with boundaries that limit free paths to 1000 nm, at 300 K": {"pure": 251, "with_defects": 66.6}}, "below_which_half_of_the_heat_is_carried_by_relaxation_times_at_300_K": {"frequency_THz": {"pure": 5.1}, "free_path_nm": {"pure": 820}}, "mean_scattering_rates_of_phonons_at_300_K_per_ns": {"2 THz": {"by_the_defects": 0.77, "by_their_mass_alone": 0.19, "by_their_bonds_alone": 0.44, "in_the_pure_crystal": 1.8}, "3 THz": {"by_the_defects": 8.2, "by_their_mass_alone": 1.1, "by_their_bonds_alone": 2.7, "in_the_pure_crystal": 6.0}, "4 THz": {"by_the_defects": 240, "by_their_mass_alone": 4.7, "by_their_bonds_alone": 12, "in_the_pure_crystal": 5.9}, "6 THz": {"by_the_defects": 190, "by_their_mass_alone": 61, "by_their_bonds_alone": 230, "in_the_pure_crystal": 20}, "8 THz": {"by_the_defects": 170, "by_their_mass_alone": 120, "by_their_bonds_alone": 170, "in_the_pure_crystal": 30}, "12 THz": {"by_the_defects": 150, "by_their_mass_alone": 49, "by_their_bonds_alone": 150, "in_the_pure_crystal": 91}}}, "lowest_resonance": {"frequency_THz": 4.0}, "the_guest's_neighbours": [{"to": "1 Si", "distance_Å": 2.09, "stretching_constant_eV_per_Å2": 15.7}, {"to": "1 Si", "distance_Å": 2.1, "stretching_constant_eV_per_Å2": 14.7}, {"to": "1 Si", "distance_Å": 2.12, "stretching_constant_eV_per_Å2": 13.0}, {"to": "1 C"}, {"to": "1 C", "distance_Å": 2.25, "stretching_constant_eV_per_Å2": 2.8}, {"to": "1 C", "distance_Å": 2.37, "stretching_constant_eV_per_Å2": 1.4}, {"to": "1 Si", "distance_Å": 2.78, "stretching_constant_eV_per_Å2": -1.7}], "C's_neighbours_in_the_pure_crystal": [{"to": "4 Si", "distance_Å": 1.88, "stretching_constant_eV_per_Å2": 10.6}], "principal_stiffnesses_against_moving_that_atom_alone_eV_per_Å2": {"Fe": [9.4, 20.1, 28.9], "C in the pure crystal": [26.1, 26.1, 26.2]}}, "PBEsol": {"mean_conductivity_at_300_K_without_free_carriers_W_per_m_K": {"pure": 415, "1e17 per cm³": 410, "1e18 per cm³": 377, "1e19 per cm³": 260, "1e20 per cm³": 113, "1e21 per cm³": 36.7}, "defects_per_cm3_that_lower_it_by": {"a tenth": 1.1e+18, "half": 2.2e+19}, "with_1e20_defects_per_cm3": {"fall_at_300_K_percent": 73, "added_thermal_resistivity_at_300_K_m_K_per_kW": 6.4, "conductivity_at_300_K_with_part_of_the_scattering_W_per_m_K": {"the change of mass alone": 220, "the change of the bonds alone": 134}, "other_conductivities_W_per_m_K": {"across c, at 300 K": {"pure": 440, "with_defects": 115}, "along c, at 300 K": {"pure": 363, "with_defects": 111}, "at 200 K": {"pure": 888, "with_defects": 170}, "at 400 K": {"pure": 262, "with_defects": 89.2}, "at 600 K": {"pure": 151, "with_defects": 65.7}, "with boundaries that limit free paths to 20 nm, at 300 K": {"pure": 31.6, "with_defects": 21.6}, "with boundaries that limit free paths to 100 nm, at 300 K": {"pure": 92.0, "with_defects": 39.3}, "with boundaries that limit free paths to 1000 nm, at 300 K": {"pure": 230, "with_defects": 57.4}}, "below_which_half_of_the_heat_is_carried_by_relaxation_times_at_300_K": {"frequency_THz": {"pure": 4.9}, "free_path_nm": {"pure": 850}}, "mean_scattering_rates_of_phonons_at_300_K_per_ns": {"2 THz": {"by_the_defects": 2.2, "by_their_mass_alone": 0.22, "by_their_bonds_alone": 1.2, "in_the_pure_crystal": 2.2}, "3 THz": {"by_the_defects": 230, "by_their_mass_alone": 1.4, "by_their_bonds_alone": 11, "in_the_pure_crystal": 6.0}, "4 THz": {"by_the_defects": 230, "by_their_mass_alone": 5.9, "by_their_bonds_alone": 160, "in_the_pure_crystal": 5.8}, "6 THz": {"by_the_defects": 140, "by_their_mass_alone": 82, "by_their_bonds_alone": 150, "in_the_pure_crystal": 23}, "8 THz": {"by_the_defects": 160, "by_their_mass_alone": 93, "by_their_bonds_alone": 140, "in_the_pure_crystal": 35}, "12 THz": {"by_the_defects": 150, "by_their_mass_alone": 47, "by_their_bonds_alone": 150, "in_the_pure_crystal": 100}}}, "lowest_resonance": {"frequency_THz": 3.1}, "the_guest's_neighbours": [{"to": "1 Si", "distance_Å": 2.1, "stretching_constant_eV_per_Å2": 14.8}, {"to": "1 Si", "distance_Å": 2.11, "stretching_constant_eV_per_Å2": 13.9}, {"to": "1 Si", "distance_Å": 2.11, "stretching_constant_eV_per_Å2": 12.9}, {"to": "1 C"}, {"to": "1 C", "distance_Å": 2.21, "stretching_constant_eV_per_Å2": 3.1}, {"to": "1 C", "distance_Å": 2.28, "stretching_constant_eV_per_Å2": 2.5}, {"to": "1 Si", "distance_Å": 2.9, "stretching_constant_eV_per_Å2": -2.4}], "C's_neighbours_in_the_pure_crystal": [{"to": "4 Si", "distance_Å": 1.89, "stretching_constant_eV_per_Å2": 10.2}], "principal_stiffnesses_against_moving_that_atom_alone_eV_per_Å2": {"Fe": [9.0, 21.2, 26.2], "C in the pure crystal": [24.3, 24.3, 24.3]}}}, "structure": {"host": {"cell_in_Å": {"r²SCAN": {"a": 3.076, "c": 10.071}, "HSE06": {"a": 3.069, "c": 10.048}, "PBEsol": {"a": 3.079, "c": 10.08}}, "sites_in_r²SCAN": [["Si", "2a", 0.0, 0.0, 0.0], ["Si", "2b", 0.3333, 0.6667, 0.25], ["C", "2a", 0.0, 0.0, 0.1874], ["C", "2b", 0.3333, 0.6667, 0.4381]], "starting_structure": "a calculated one from the Alexandria database"}, "the_guest's_place_in_r²SCAN_as_fractions_of_the_cell": [0.381, 0.161, 0.146], "nearby_atoms_in_r²SCAN_in_Å_from_the_guest_with_x_along_a_and_y_in_the_plane_of_a_and_b": [["Fe", 0.0, 0.0, 0.0], ["Si", 0.76, -1.49, 1.26], ["Si", -1.08, -0.44, -1.74], ["Si", -1.0, 1.47, 1.15], ["C", 0.59, 0.46, -2.09], ["C", 2.15, -0.43, 0.43], ["C", 0.62, 2.21, 0.41], ["Si", 2.16, -0.45, -1.49], ["Si", 0.6, 2.26, -1.49], ["Si", 2.17, 1.35, 1.09], ["Si", -2.32, -1.24, 0.98], ["C", 0.64, -3.14, 0.44], ["C", -0.95, -2.24, -2.15]]}, "notes": {"on all the methods": ["These values are for this defect alone, spread at random, with no clusters or precipitates. The higher concentrations may be far more than the crystal can dissolve.", "A charged defect comes with free carriers or with other defects that balance its charge, and their own scattering is left out, as is any heat that carriers conduct. For a shallow dopant, the free carriers can scatter more than the dopant does.", "The charge's pull on the ions is included only within the supercell. In 16 tests in r²SCAN, carrying it on to 11 Å by Coulomb's law typically raised the added resistivity by about 10% (from −4 to +21%), so it's probably a little low here, unless other charges screen that pull. The rates at the lowest frequencies typically rose by half, and at most nearly threefold, while some others fell. In 56 more tests it moved the lowest resonance by over 10% in about a tenth, and at most by a factor of two.", "Scattering by the defect's spin, or by its hopping between equivalent distortions, is left out.", "In r²SCAN the guest has moved 1.1 Å off the site of the C that it replaces, so it isn't a plain substitution, and is more like an interstitial beside a vacancy.", "Spin–orbit coupling is left out.", "In r²SCAN, the added resistivity at 1e20 per cm³ changes by 3.7% without the finest mesh of wavevectors, by relaxation times, and by 2.4% if the second neighbours' own force constants come from the strain alone.", "In the small supercell, one k-point leaves a force of up to 0.25 eV/Å in r²SCAN on the structure that was relaxed with several. So the defect feels its periodic images strongly there, and the other methods' differences from r²SCAN are less sure.", "The pure crystal's own force constants and scattering rates were calculated once beforehand, in 392 core-hours, which the runs below leave out.", "VASP prints its BRMIX warning once in a charged cell's first, rough run, since that starts from neutral atoms' density. That one is harmless."]}, "run_times": ["r²SCAN relaxation in VASP, 3 runs (72 to 256 atoms): 931 to 4,034 s each on 32 vCPUs (AMD EPYC).", "r²SCAN relaxation in VASP (72 atoms): 148 s on 16 vCPUs (AMD EPYC).", "r²SCAN force constants in VASP, 5 runs (72 atoms): 509 to 3,581 s each on 16 vCPUs (AMD EPYC, Intel Xeon).", "the change in the force constants, and the supercell's stability, 4 runs: 2 s each on 4 vCPUs (AMD EPYC, Intel Xeon).", "r²SCAN force constants in VASP, 7 runs (256 atoms): 3,601 to 9,454 s each on 32 vCPUs (AMD EPYC, Intel Xeon).", "the T-matrix, and the Boltzmann equation in phono3py, 3 runs: 243 to 808 s each on 16 vCPUs (AMD EPYC, Intel Xeon).", "the scattering's phase shifts, for any resonances, 3 runs: 56 to 64 s each on 16 vCPUs (AMD EPYC, Intel Xeon).", "HSE06 relaxation in VASP, 2 runs (72 atoms): 1,455 to 2,960 s each on 16 vCPUs (AMD EPYC).", "HSE06 single point, with the orbitals' phases, in VASP (72 atoms): 1,239 s on 16 vCPUs (AMD EPYC).", "HSE06 force constants in VASP, 4 runs (72 atoms): 4,984 to 9,600 s each on 16 vCPUs (AMD EPYC, Intel Xeon).", "PBEsol relaxation in VASP (72 atoms): 186 s on 16 vCPUs (AMD EPYC).", "PBEsol force constants in VASP (72 atoms): 1,720 s on 16 vCPUs (AMD EPYC)."]}